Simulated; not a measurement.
{"formula": "AsP5", "space_group": "Cm", "property": "lattice thermal conductivity", "of": {"temperature_K": 300}, "method": {"name": "the phonons' Boltzmann equation with three-phonon, four-phonon and isotope scattering, and wave-like tunnelling between branches, on forces from r²SCAN+rVV10", "program": "The DFT code, phono3py 4.13 and FourPhonon 1.3, with our own scripts for the force constants", "known_error": "In our test of r²SCAN+rVV10 near 300 K on 14 crystals of layers or chains, and none of molecules, it was typically a factor of 1.4 from the measured value, and mostly too high."}, "notes": ["As and P are ordered here on sites with like surroundings, over which a real sample may mix them at random. The conductivity is the ordered model's. Scattering by disorder is left out, so the disordered alloy's may be several times lower, above all where it mixes unlike masses.", "The conductivity is a mean over directions, for the perfect lattice as it is at 0 K, whether or not that survives to this temperature.", "The force constants were fitted to the forces in 244 randomly displaced supercells, with Born charges found by perturbation theory with r²SCAN.", "Across weak bonds the value is the least sure: in three layered crystals, other random supercells moved it by 11 to 24%, and the ratio of the best direction to the worst by up to 37%.", "The strongest bonds set the cubic forces' share, which says little of a loosely held atom.", "The carriers' medians are weighted by the heat that each mode carries, and that of the free path needn't be the product of the other two. These medians follow whichever modes still carry the heat, so more scattering can raise them.", "The carriers' speed along a direction is only its part that way, and the figures that name no direction are of the mean.", "Branches are counted from the lowest at each wavevector.", "The phonons' mesh has 2,394 wavevectors, and a listed mode's share of the heat is that of all its equivalent wavevectors together. The modes nearest Γ also stand for the longer waves that the mesh misses, so their shares, and those of the lowest frequencies, depend on the mesh.", "The grains' walls are taken to scatter every phonon. The values by axis within one grain include tunnelling.", "An element's sites are numbered in the order in which the structure lists them.", "Wavevectors q are in the reciprocal axes of the conventional cell."], "caution": "The crystal's structure or ground state is in some doubt; see the notes after the results.", "structure": {"cell": {"a": 10.765, "b": 3.351, "c": 8.118, "beta": 121.87}, "sites": [["As", "2a", 0, 0, 0], ["P", "2a", 0.0369, 0, 0.4886], ["P", "2a", 0.2589, 0, 0.1387], ["P", "2a", 0.4263, 0, 0.7675], ["P", "2a", 0.6025, 0, 0.701], ["P", "2a", 0.7919, 0, 0.3449]], "relaxed_in": "r²SCAN+rVV10", "starting_structure": "a calculated one from the Alexandria database"}, "values": {"conductivity_W_per_m_K": 21, "conductivity_by_axis_W_per_m_K": {"a": 3.5, "b": 51, "c": 6.2}, "principal_conductivities_W_per_m_K": [3.2, 9.1, 51], "isotopically_pure_conductivity_W_per_m_K": 21, "conductivity_in_100_nm_grains_W_per_m_K": 11, "conductivity_by_axis_within_one_100_nm_grain_W_per_m_K": {"a": 1.6, "b": 28, "c": 3.0}, "frequency_below_which_heat_is_carried_in_100_nm_grains_cm-1": {"50%": 96, "90%": 197}, "percent_of_heat_by_the_lowest_three_branches_in_100_nm_grains": 60, "lattice_thermal_diffusivity_mm2_per_s": 12, "isochoric_heat_capacity_MJ_per_m3_K": 1.71, "heat_carriers": {"median_free_path_nm": 74, "median_speed_km_per_s": 2.8, "median_lifetime_ps": 24, "percent_of_heat_capacity_that_carries_half_the_heat": 3.4}, "heat_carriers_along_the_best_direction": {"median_speed_km_per_s": 2.6, "median_lifetime_ps": 22, "percent_of_heat_capacity_that_carries_half_the_heat": 3.3}, "heat_carriers_along_the_worst_direction": {"median_speed_km_per_s": 1.4, "median_lifetime_ps": 44, "percent_of_heat_capacity_that_carries_half_the_heat": 0.31}, "frequency_below_which_heat_is_carried_cm-1": {"50%": 77, "90%": 172}, "percent_of_heat_by_frequency_cm-1": {"0 to 40": 15, "40 to 60": 21, "60 to 80": 17, "80 to 100": 13, "100 to 120": 13, "120 to 140": 5, "140 to 160": 4, "160 to 180": 3, "180 to 200": 4, "over 200": 5}, "percent_of_heat_by_branch": {"1": 18, "2": 25, "3": 28, "4": 9, "5": 6, "6": 3, "7 to 18": 12}, "modes_that_carry_the_most_heat": [{"branch": 3, "at": "q = (1/7, 1/19, −1/9)", "equivalent_wavevectors": 4, "frequency_cm-1": 43, "speed_km_per_s": 7.0, "lifetime_ps": 68, "percent_of_heat": 1.6}, {"branch": 3, "at": "q = (1/7, 1/19, 0)", "equivalent_wavevectors": 4, "frequency_cm-1": 45, "speed_km_per_s": 6.8, "lifetime_ps": 63, "percent_of_heat": 1.4}, {"branch": 3, "at": "q = (0, 1/19, 0)", "equivalent_wavevectors": 2, "frequency_cm-1": 40, "speed_km_per_s": 7.3, "lifetime_ps": 78, "percent_of_heat": 1.3}, {"branch": 3, "at": "q = (0, 1/19, 1/9)", "equivalent_wavevectors": 4, "frequency_cm-1": 49, "speed_km_per_s": 6.6, "lifetime_ps": 44, "percent_of_heat": 1.0}, {"branch": 2, "at": "q = (0, 1/19, 1/9)", "equivalent_wavevectors": 4, "frequency_cm-1": 23, "speed_km_per_s": 3.1, "lifetime_ps": 190, "percent_of_heat": 0.9}, {"branch": 3, "at": "q = (1/7, 2/19, −1/9)", "equivalent_wavevectors": 4, "frequency_cm-1": 77, "speed_km_per_s": 6.2, "lifetime_ps": 60, "percent_of_heat": 0.9}, {"branch": 3, "at": "q = (2/7, 1/19, −1/9)", "equivalent_wavevectors": 4, "frequency_cm-1": 45, "speed_km_per_s": 6.0, "lifetime_ps": 58, "percent_of_heat": 0.9}, {"branch": 3, "at": "q = (0, 2/19, 0)", "equivalent_wavevectors": 2, "frequency_cm-1": 76, "speed_km_per_s": 6.4, "lifetime_ps": 91, "percent_of_heat": 0.8}], "heat_capacity_weighted_anharmonic_linewidth_percent_of_frequency": 0.44, "cubic_forces_at_classical_thermal_displacements_percent_of_harmonic": 14, "four_phonon_percent_of_heat_carrying_phonons_scattering": 8, "tunnelling_percent_of_conductivity": 0}, "ground_state": {"method": "r²SCAN+rVV10", "program": "dft", "energy_above_hull_meV_per_atom": 30, "magnetic_order": "none"}, "notes_on_the_results": {"notes": ["The direction of the lowest principal value lies 13° from a.", "The conductivity would be 14% higher without four-phonon scattering, and 16% lower in the relaxation-time approximation.", "Our own correction for the longest sound waves, which phono3py's mesh samples poorly, gives 6% of the conductivity.", "By the fitted force constants, the lowest optical mode at Γ is 87 cm⁻¹, with 87% of its kinetic energy on P (27% on P2 and 22% on P5) and 13% on As; and the lowest mode of the waves that double the cell, at q = (1, 0, 1/2), is 40 cm⁻¹, with 70% of its kinetic energy on P (17% on P2 and 17% on P5) and 30% on As. Under 40 cm⁻¹ the fit can be off by tens of cm⁻¹, and can hide a weak instability. A mode can be low because its atoms are heavy, so these shares needn't show which atom is held most loosely.", "A separate calculation of its harmonic spectrum, by frozen waves, found no imaginary mode at its own wavevectors.", "The remaining notes are on the crystal's structure and ground state.", "In r²SCAN+rVV10, a gap as narrow as this crystal's is often half the real one, or less."]}, "run_times": {"this_property": ["Drawing of randomly displaced supercells: 1 s on 4 vCPUs (AMD EPYC).", "r²SCAN+rVV10 single point, 248 runs: from 5 s (18 atoms, 48 k-points) to 26 s (30 atoms, 80 k-points) on 16 vCPUs (AMD EPYC), summing to 45 min.", "r²SCAN DFPT permittivity and Born charges with their ground state (6 atoms, 300 k-points, further k-points of its own for the field's response): 51 s on 16 vCPUs (AMD EPYC).", "phono3py and FourPhonon, phonon Boltzmann transport with three-phonon scattering and randomly sampled four-phonon processes, after a fit of force constants to given forces (6 atoms, 2,394 three-phonon q-points): 8.0 min on 16 vCPUs (AMD EPYC).", "Together these used 14 vCPU-hours."]}}